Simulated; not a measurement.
{"title": "On α-cristobalite SiO₂(101) with 4.9 F per nm², AlH(CH₃)₂ hands one H to one Si atom, and leaves with one of the surface's halogen atoms", "sort": "barrier of a ligand exchange", "process": "A model of a step in thermal atomic layer etching. Materials and reagents are varied systematically, so this pair needn't be a known or workable etch.", "equation": "F* + AlH(CH₃)₂ → H* + AlF(CH₃)₂", "notation": "A star marks what is bound to the surface. Each gas is the one written molecule, though some would condense or form dimers, as those of Al and Ga do strongly.", "surface": "α-cristobalite SiO₂(101) with 4.9 F per nm². The reacting atom is one of the top Si atoms, chosen for its bonds to F. It starts with 3 O and 1 F as neighbours, of which 1 F is terminal. Only paths that hand the ligand to that atom were searched.", "series": [{"series": "On fluorides and fluorinated surfaces, AlH(CH₃)₂ hands one H to a metal atom, and leaves with one of the surface's halogen atoms", "what_changes": "the surface", "here": "α-cristobalite SiO₂(101) with 4.9 F per nm²"}, {"series": "On α-cristobalite SiO₂(101) with 4.9 F per nm², a reagent hands one H to one Si atom, and leaves with one of the surface's halogen atoms", "what_changes": "the reagent", "here": "AlH(CH₃)₂"}, {"series": "On α-cristobalite SiO₂(101) with 4.9 F per nm², Al(CH₃)₂L hands one L to one Si atom, and leaves with one of the surface's halogen atoms", "what_changes": "the ligand L", "here": "H"}], "method": {"slab": "The slab was cut from the bulk crystal, with two sheets of tetrahedra. Its lowest layers are held at the bulk's places, and their cut bonds are capped with H. Its top was annealed with the learned potential PET-MAD-S 1.6, and r²SCAN+rVV10 then chose among several forms. For this record DFT relaxed all but the 40 held atoms of the slab's 104 (Si₃₂H₈O₅₆F₈), in a periodic cell of 12.86 by 12.86 Å at 99° (1.63 nm²) that is 25 Å high.", "dft": "Plane-wave PAW DFT, with a cutoff of 570 eV (around which the plane waves fade out), the Γ point alone, Gaussian smearing of 0.02 eV and a dipole correction. Each gas is one molecule in a box, at the same cutoff. Structures were converged on r²SCAN+rVV10's own forces, to 0.03 eV/Å unless a doubt says otherwise, by our optimiser, in which a learned potential only chooses the next point. Each energy is then a single point with a search for lower electronic states, magnetic ones included. The values in HSE06-D3(BJ), rev-vdW-DF2, RPBE and ωB97M-V are such single points on r²SCAN+rVV10's structures, and not those methods' own minima or saddles. RPBE has no dispersion term, so can put a state that dispersion binds, as it does a large adsorbed molecule, far too high.", "search": "Paths were searched with the potential PET-MAD (PET-MAD-S 1.6, learned from r²SCAN without spin), with D3(BJ) added. From 1 choice of reacting atoms it relaxed 224 poses with the bonds half made, tried to climb from 37 of them to saddles, and drove the bonds from 20 other starts, and found 23 paths, repeats included. 2 of the lowest paths were then tried in DFT. The record gives one that runs downhill from the gas if there is one, and otherwise the lowest, preferring those without side reactions. Each saddle has a negative curvature in DFT, and was followed down on both sides. A lower path, or another reaction altogether, may exist. Any barrier between the gas and the path's start wasn't searched for in DFT. Where a path's products lie above its saddle, it was ranked mostly by their energy in the potential.", "clusters": "A value “on a cluster” is the slab's in ωB97M-V, plus the named method's less ωB97M-V's on C2H13AlF2O4Si3, which is cut from each structure around the reacting atoms, with H on its 6 cut bonds. A gas is its own cluster. Those runs are the DFT code's, all-electron and scalar-relativistic, with the functionals in x2c-TZVPPall with added diffuse functions, and with no counterpoise correction. CCSD(T) is on restricted Hartree–Fock orbitals, with a frozen core and frozen natural orbitals, in x2c-TZVPPall, and MP2 adds the step to x2c-QZVPPall with diffuse functions, without extrapolating. Whatever the cluster leaves out, such as most of a molecule's binding by dispersion, stays the hybrid's. As a test of the cut, the change from r²SCAN+rVV10 to ωB97M-V in the barrier differs by 0.00 eV between cluster and slab, or 2% of that value.", "zero_point_terms": "They are harmonic, from the vibrations of 15 atoms at and around the reacting bonds, with all the others held.", "warnings": "The optimiser's points go through the program's interface for dynamics, which can warn of a trajectory's energy whenever the search jumps to an unrelated structure. A real change of electronic state at a given structure shows against its single point, and is then listed as a doubt."}, "known_errors": ["This sort missed our check against the temperatures at which chlorosilanes begin to exchange Cl for F on fluoride powders, which tests only an order. Over 14 cases, the path's highest point over the free reagent in r²SCAN+rVV10 put 16 of 22 like pairs (73%) in the measured order, where the mark was 75% and chance gives 50%. No other reagent or sort of surface was tested. Si(CH₃)₄, which doesn't react, lay above SiCl₄ on 5 of the 5 fluorides that have both values, where the mark was 5 of 6. No single step's measured barrier was found.", "A search with twice the effort and another seed led DFT to a highest saddle or a product over 0.1 eV lower in 8 of 28 repeated cases (by up to 1.19 eV), and to another sort of outcome in 3. On bare oxides alone, it found a lower one in 4 of 7. A finer k-mesh changed 14 cases' energies by 0.003 eV on average (0.4% of their mean size), and by at most 0.01.", "Molecules and crystals passed our check of the changes between like cases, against measured or tabulated enthalpies, which include the vibrations that these energies lack. r²SCAN+rVV10's mean errors, with their shares of the enthalpies' mean size, were 0.17 eV (5%) for 19 sublimations of halides, 0.10 eV (9%) for 13 gaseous dimers and adducts, 0.31 eV (33%) for 9 gas reactions that each exchange two to four F for Cl (half of it from InF₃ alone) and 0.33 eV (35%) for 4 reactions that form gaseous acetylacetonates. In the first two groups its values mostly lie above the enthalpies. On r²SCAN+rVV10's structures the four shares were 4, 8, 50 and 52% in HSE06-D3(BJ); 11, 10, 39 and 46% in rev-vdW-DF2; 43, 42, 41 and 53% in RPBE; 4, 5, 35 and 24% in ωB97M-V.", "Energies are electronic ones, extrapolated to no smearing, with no zero-point, thermal or entropy terms and no spin–orbit coupling. They hold for this slab and coverage, and the slab's size wasn't varied for this case.", "No deeper bound state was searched for in this case."], "reacting_bonds": {"site_and_mechanism": "Al goes to a terminal F of the same Si atom", "bonds_to_form": ["H106–Si82", "Al105–F102"], "bonds_to_break": ["Al105–H106"], "bonds_free_to_break_or_stay": ["F102–Si82"]}, "outcome": "Two saddles were found on the path. The step's largest rise is from the path's end to the products apart.", "values": [{"quantity": "barrier", "definition": "The energy of saddle 1 less that of the adsorbed complex. It's the path's largest rise from a minimum to a later saddle. The path itself starts 0.06 eV above the latter, and no barrier between those two was calculated. Each method takes its own largest such value, among the sound states that it calculated, so in CCSD(T) on a cluster and ωB97M-V it's from the adsorbed complex to saddle 2.", "eV": {"r²SCAN+rVV10": 0.18, "CCSD(T) on a cluster": 0.27, "HSE06-D3(BJ)": 0.18, "rev-vdW-DF2": 0.17, "RPBE": 0.11, "ωB97M-V": 0.23}, "agreement": "The slab's 4 methods with dispersion span 0.06 eV, or 33% of r²SCAN+rVV10's value.", "zero_point_term_to_add_eV": {"r²SCAN+rVV10": 0.01}}, {"quantity": "saddle's energy from the gas", "definition": "The energy of saddle 1 less that of the reactants apart. It's negative where the saddle lies below the gas's level. Each method takes its own largest such value, among the sound states that it calculated, so in CCSD(T) on a cluster and ωB97M-V it's from the reactants apart to saddle 2.", "eV": {"r²SCAN+rVV10": -0.35, "CCSD(T) on a cluster": -0.23, "HSE06-D3(BJ)": -0.36, "rev-vdW-DF2": -0.25, "RPBE": 0.2, "ωB97M-V": -0.3}, "agreement": "The slab's 4 methods with dispersion agree on the sign, and span 0.11 eV, or 31% of r²SCAN+rVV10's value. RPBE, without dispersion, has the opposite sign to r²SCAN+rVV10.", "zero_point_term_to_add_eV": {"r²SCAN+rVV10": 0.06}}, {"quantity": "reverse barrier", "definition": "The energy of saddle 1 less that of the path's end. It's the largest such rise on the way back from the path's end. Each method takes its own largest such value, among the sound states that it calculated, so in CCSD(T) on a cluster and ωB97M-V it's from the path's end to saddle 2.", "eV": {"r²SCAN+rVV10": 0.76, "CCSD(T) on a cluster": 0.83, "HSE06-D3(BJ)": 0.68, "rev-vdW-DF2": 0.72, "RPBE": 0.33, "ωB97M-V": 0.81}, "agreement": "The slab's 4 methods with dispersion span 0.13 eV, or 17% of r²SCAN+rVV10's value.", "zero_point_term_to_add_eV": {"r²SCAN+rVV10": -0.05}}, {"quantity": "largest rise", "definition": "Each method's own largest rise from one state to a later one, between the reactants and the products, among the states that it calculated. In r²SCAN+rVV10 it's from the path's end to the products apart.", "eV": {"r²SCAN+rVV10": 0.61, "CCSD(T) on a cluster": 0.56, "HSE06-D3(BJ)": 0.53, "rev-vdW-DF2": 0.4, "RPBE": 0.2, "ωB97M-V": 0.6}, "agreement": "The slab's 4 methods with dispersion span 0.21 eV, or 34% of r²SCAN+rVV10's value.", "zero_point_term_to_add_eV": {"r²SCAN+rVV10": -0.06}}, {"quantity": "adsorption energy", "definition": "The energy of the adsorbed complex less that of the reactants apart. It's negative where the gas binds. That state is a chemically bound adduct, with Al105–F97 formed. Only places near the reacting sites were searched.", "eV": {"r²SCAN+rVV10": -0.53, "CCSD(T) on a cluster": -0.5, "HSE06-D3(BJ)": -0.55, "rev-vdW-DF2": -0.42, "RPBE": 0.09, "ωB97M-V": -0.53}, "agreement": "The slab's 4 methods with dispersion agree on the sign, and span 0.13 eV, or 25% of r²SCAN+rVV10's value. RPBE, without dispersion, has the opposite sign to r²SCAN+rVV10.", "zero_point_term_to_add_eV": {"r²SCAN+rVV10": 0.04}}, {"quantity": "reaction energy", "definition": "The energy of the products apart less that of the reactants apart. It's negative where the step releases energy. The surface after was relaxed from this path's end, and may not be in its lowest form.", "eV": {"r²SCAN+rVV10": -0.49, "CCSD(T) on a cluster": -0.5, "HSE06-D3(BJ)": -0.51, "rev-vdW-DF2": -0.57, "RPBE": -0.6, "ωB97M-V": -0.51}, "agreement": "The slab's 4 methods with dispersion agree on the sign, and span 0.08 eV, or 16% of r²SCAN+rVV10's value. RPBE, without dispersion, has the same sign as r²SCAN+rVV10.", "zero_point_term_to_add_eV": {"r²SCAN+rVV10": 0.05}}, {"quantity": "reaction energy before anything leaves", "definition": "The energy of the path's end less that of the reactants apart.", "eV": {"r²SCAN+rVV10": -1.1, "CCSD(T) on a cluster": -1.06, "HSE06-D3(BJ)": -1.04, "rev-vdW-DF2": -0.97, "RPBE": -0.13, "ωB97M-V": -1.11}, "agreement": "The slab's 4 methods with dispersion agree on the sign, and span 0.14 eV, or 13% of r²SCAN+rVV10's value. RPBE, without dispersion, has the same sign as r²SCAN+rVV10.", "zero_point_term_to_add_eV": {"r²SCAN+rVV10": 0.11}}, {"quantity": "desorption energy of what leaves", "definition": "The energy of the products apart less that of the path's end. It includes the surface's relaxation afterwards, and no barrier to it was searched for.", "eV": {"r²SCAN+rVV10": 0.61, "CCSD(T) on a cluster": 0.56, "HSE06-D3(BJ)": 0.53, "rev-vdW-DF2": 0.4, "RPBE": -0.47, "ωB97M-V": 0.6}, "agreement": "The slab's 4 methods with dispersion agree on the sign, and span 0.21 eV, or 34% of r²SCAN+rVV10's value. RPBE, without dispersion, has the opposite sign to r²SCAN+rVV10.", "zero_point_term_to_add_eV": {"r²SCAN+rVV10": -0.06}}], "rate_constants": {"about": "log₁₀ of rates in s⁻¹ over one saddle at one site, by harmonic transition-state theory. Each takes its method's energies, and r²SCAN+rVV10's quantum vibrations of the atoms that the zero-point terms cover, with those under 50 cm⁻¹ raised to that. The spread is that of the methods with dispersion. It isn't the whole error, since tunnelling, other paths, anharmonic motion and the other atoms' entropy are left out. None is given where a barrier is too low for the theory, or from a molecule that the method binds by under 3kT. They haven't been checked against measurements, and aren't rates of growth or etching.", "tables": [{"of": "From the gas over saddle 1. It's for a free site and an ideal gas at 1 Torr, and holds while adsorbed molecules mostly desorb again. None is given where they would mostly fill the site.", "rates": [{"celsius": 150, "log10_per_second": {"r²SCAN+rVV10": 4.1, "CCSD(T) on a cluster": 2.8, "HSE06-D3(BJ)": 4.2, "rev-vdW-DF2": 2.9, "RPBE": -2.4, "ωB97M-V": 3.6}, "spread_in_decades": 1.4}, {"celsius": 250, "log10_per_second": {"r²SCAN+rVV10": 3.5, "CCSD(T) on a cluster": 2.5, "HSE06-D3(BJ)": 3.6, "rev-vdW-DF2": 2.5, "RPBE": -1.8, "ωB97M-V": 3.1}, "spread_in_decades": 1.1}, {"celsius": 350, "log10_per_second": {"r²SCAN+rVV10": 3.1, "CCSD(T) on a cluster": 2.3, "HSE06-D3(BJ)": 3.2, "rev-vdW-DF2": 2.3, "RPBE": -1.3, "ωB97M-V": 2.8}, "spread_in_decades": 0.9}]}, {"of": "From the adsorbed complex over saddle 1. The molecule can desorb instead, so this doesn't rank gases by how readily they react. Another stretch of the step rises by more than this barrier, so the whole step can be slower.", "rates": [{"celsius": 150, "log10_per_second": {"r²SCAN+rVV10": 10.0, "CCSD(T) on a cluster": 9.0, "HSE06-D3(BJ)": 9.9, "rev-vdW-DF2": 10.1, "RPBE": null, "ωB97M-V": 9.5}, "spread_in_decades": 1.1}, {"celsius": 250, "log10_per_second": {"r²SCAN+rVV10": 10.4, "CCSD(T) on a cluster": 9.6, "HSE06-D3(BJ)": 10.4, "rev-vdW-DF2": 10.5, "RPBE": null, "ωB97M-V": 10.0}, "spread_in_decades": 0.9}, {"celsius": 350, "log10_per_second": {"r²SCAN+rVV10": 10.7, "CCSD(T) on a cluster": 10.0, "HSE06-D3(BJ)": 10.6, "rev-vdW-DF2": 10.8, "RPBE": null, "ωB97M-V": 10.4}, "spread_in_decades": 0.8}]}, {"of": "Backwards from the path's end over saddle 1. The molecule can desorb instead, so this doesn't rank gases by how readily they react.", "rates": [{"celsius": 150, "log10_per_second": {"r²SCAN+rVV10": 5.2, "CCSD(T) on a cluster": 4.5, "HSE06-D3(BJ)": 6.1, "rev-vdW-DF2": 5.6, "RPBE": null, "ωB97M-V": 4.7}, "spread_in_decades": 1.6}, {"celsius": 250, "log10_per_second": {"r²SCAN+rVV10": 6.9, "CCSD(T) on a cluster": 6.3, "HSE06-D3(BJ)": 7.6, "rev-vdW-DF2": 7.2, "RPBE": null, "ωB97M-V": 6.5}, "spread_in_decades": 1.3}, {"celsius": 350, "log10_per_second": {"r²SCAN+rVV10": 8.0, "CCSD(T) on a cluster": 7.5, "HSE06-D3(BJ)": 8.6, "rev-vdW-DF2": 8.3, "RPBE": null, "ωB97M-V": 7.7}, "spread_in_decades": 1.1}]}]}, "notes": ["The bond Al105–F102 is already made at the path's start, so the reagent is chemically bound there, and any barrier to that bond's forming is unknown."], "states": {"about": "All of these are r²SCAN+rVV10's, unless a key names another method. An atom's number is its place in the cell, and a bonded neighbour is any atom within about 1.3 times the sum of the covalent radii, which at a saddle can be a mere contact. Energies count from the surface before the step, with any arriving gas far away. An imaginary wavenumber is from DFT's curvature along a direction that the optimiser's model gave, so its size is a lower limit. Stiff vibrations are the harmonic ones above 1300 cm⁻¹, of the atoms around the reacting bonds alone. A slab's gap and edges are those of the whole thin slab at its k-points, surface states and underside included, so they aren't the material's own. Where a molecule has no bound empty level, its LUMO is a state of its box. The dipole is the whole cell's, and is positive where its positive end is on top.", "in_order": [{"state": "the surface before the step", "is": "a minimum", "lengths_Å": {"F102–Si82": 1.57}, "bonded_neighbours_Å": {"Si82": "F102 1.57, O86 1.61, O80 1.61, O58 1.62", "F102": "Si82 1.57"}, "bader_charges_e": {"Si82": 3.37, "F102": -0.86}, "gap_eV": {"r²SCAN+rVV10": 7.07, "HSE06-D3(BJ)": 8.23}, "band_edges_from_the_vacuum_eV": {"r²SCAN+rVV10": {"highest_filled": -9.39, "lowest_empty": -2.32}, "HSE06-D3(BJ)": {"highest_filled": -10.29, "lowest_empty": -2.06}}, "dipole_e_Å": -1.07}, {"state": "the arriving gas", "is": "a molecule of AlC₂H₇", "lengths_Å": {"Al105–H106": 1.59}, "bonded_neighbours_Å": {"Al105": "H106 1.59, C111 1.95, C107 1.95", "H106": "Al105 1.59"}, "bader_charges_e": {"Al105": 2.32, "H106": -0.77}, "homo_lumo_gap_eV": {"r²SCAN+rVV10": 5.52, "HSE06-D3(BJ)": 6.16}}, {"state": "the adsorbed complex", "is": "a minimum off the path, the lowest that was found with the gas whole, which may lie at another site", "energy_eV": -0.53, "lengths_Å": {"Al105–H106": 1.61, "Al105–F97": 2.17, "Al105–Si73": 3.34}, "bonded_neighbours_Å": {"Si73": "O68 1.60, O71 1.60, O49 1.60, F97 1.61", "F97": "Si73 1.61, Al105 2.17", "Al105": "H106 1.61, C107 1.95, C111 1.95, F97 2.17", "H106": "Al105 1.61"}, "bader_charges_e": {"Si73": 3.37, "F97": -0.91, "Al105": 2.36, "H106": -0.77, "sum over the atoms from the gas": 0.05}, "gap_eV": {"r²SCAN+rVV10": 4.36, "HSE06-D3(BJ)": 5.26}, "dipole_e_Å": -1.13, "other_bonds_since_the_reactants": "F97–Al105 formed"}, {"state": "the path's start", "is": "a minimum", "energy_eV": -0.47, "lengths_Å": {"H106–Si82": 2.94, "Al105–F102": 2.19, "Al105–H106": 1.61, "F102–Si82": 1.6}}, {"state": "saddle 1", "is": "a saddle", "energy_eV": -0.35, "lengths_Å": {"H106–Si82": 2.1, "Al105–F102": 2.03, "Al105–H106": 1.64, "F102–Si82": 1.65}, "angles_deg": {"Al105–H106–Si82": 102, "F102–Si82–H106": 75, "H106–Al105–F102": 77, "Si82–F102–Al105": 105}, "imaginary_wavenumber_per_cm": 153, "bonded_neighbours_Å": {"Si82": "O80 1.61, O86 1.61, O58 1.64, F102 1.65", "F102": "Si82 1.65, Al105 2.03", "Al105": "H106 1.64, C107 1.94, C111 1.94, F102 2.03", "H106": "Al105 1.64"}, "bader_charges_e": {"Si82": 3.35, "F102": -0.91, "Al105": 2.38, "H106": -0.75}, "gap_eV": {"r²SCAN+rVV10": 4.76, "HSE06-D3(BJ)": 5.66}, "dipole_e_Å": -0.9}, {"state": "intermediate 1", "is": "a minimum", "energy_eV": -0.41, "lengths_Å": {"H106–Si82": 1.68, "Al105–F102": 1.89, "Al105–H106": 1.71, "F102–Si82": 1.74}}, {"state": "saddle 2", "is": "a saddle", "energy_eV": -0.37, "lengths_Å": {"H106–Si82": 1.6, "Al105–F102": 1.82, "Al105–H106": 1.77, "F102–Si82": 1.84}, "angles_deg": {"Al105–H106–Si82": 110, "F102–Si82–H106": 77, "H106–Al105–F102": 74, "Si82–F102–Al105": 98}, "imaginary_wavenumber_per_cm": 43, "bonded_neighbours_Å": {"Si82": "H106 1.60, O86 1.62, O80 1.64, O58 1.66, F102 1.84", "F102": "Al105 1.82, Si82 1.84", "Al105": "H106 1.77, F102 1.82, C111 1.93, C107 1.93", "H106": "Si82 1.60, Al105 1.77"}, "bader_charges_e": {"Si82": 3.31, "F102": -0.91, "Al105": 2.4, "H106": -0.77}, "gap_eV": {"r²SCAN+rVV10": 5.36, "HSE06-D3(BJ)": 6.28}, "dipole_e_Å": -0.55}, {"state": "the path's end", "is": "a minimum", "energy_eV": -1.1, "lengths_Å": {"H106–Si82": 1.46, "Al105–F102": 1.69, "Al105–H106": 3.07, "F102–Si82": 4.11}, "bonded_neighbours_Å": {"Si82": "H106 1.46, O80 1.61, O58 1.62, O86 1.67", "F102": "Al105 1.69", "Al105": "F102 1.69, C111 1.94, C107 1.95, O86 2.25", "H106": "Si82 1.46"}, "bader_charges_e": {"Si82": 3.23, "F102": -0.9, "Al105": 2.44, "H106": -0.69}, "gap_eV": {"r²SCAN+rVV10": 4.8, "HSE06-D3(BJ)": 5.71}, "dipole_e_Å": -0.91, "other_bonds_since_the_reactants": "O86–Al105 formed"}, {"state": "the surface after the step", "is": "a minimum", "lengths_Å": {"H106–Si82": 1.46}, "stiff_vibrations_per_cm": [2336], "bonded_neighbours_Å": {"Si82": "H106 1.46, O86 1.62, O80 1.62, O58 1.63", "H106": "Si82 1.46"}, "bader_charges_e": {"Si82": 3.24, "H106": -0.69}, "gap_eV": {"r²SCAN+rVV10": 7.1, "HSE06-D3(BJ)": 8.25}, "band_edges_from_the_vacuum_eV": {"r²SCAN+rVV10": {"highest_filled": -9.21, "lowest_empty": -2.11}, "HSE06-D3(BJ)": {"highest_filled": -10.1, "lowest_empty": -1.84}}, "dipole_e_Å": -0.91}, {"state": "the leaving gas", "is": "a molecule of AlC₂H₆F", "lengths_Å": {"Al105–F102": 1.66}, "bonded_neighbours_Å": {"F102": "Al105 1.66", "Al105": "F102 1.66, C107 1.94, C111 1.94"}, "bader_charges_e": {"F102": -0.89, "Al105": 2.41}, "homo_lumo_gap_eV": {"r²SCAN+rVV10": 6.16, "HSE06-D3(BJ)": 6.67}}]}, "structures": {"about": "Positions in Å of the reacting groups and the atoms that hold them, with the vacuum along +z. The minima and saddles are r²SCAN+rVV10's. The slab is periodic in its plane, so two bonded atoms may be printed a cell apart.", "the path's start": "O58 3.65 1.46 11.79; O80 2.22 3.56 12.35; Si82 3.52 2.74 12.77; O86 4.86 3.60 12.80; F102 3.29 2.19 14.25; Al105 3.09 3.62 15.90; H106 3.10 4.80 14.81; C107 1.38 3.00 16.59; H108 1.39 1.93 16.80; H109 1.12 3.50 17.53; H110 0.55 3.19 15.90; C111 4.79 3.21 16.77; H112 5.63 3.25 16.07; H113 5.02 3.94 17.55; H114 4.80 2.23 17.25", "saddle 1": "O58 3.67 1.56 11.75; O80 2.17 3.51 12.39; Si82 3.51 2.76 12.86; O86 4.91 3.56 12.81; F102 3.35 1.81 14.19; Al105 3.16 3.12 15.74; H106 3.23 4.11 14.44; C107 1.39 2.78 16.46; H108 1.26 1.71 16.68; H109 1.24 3.31 17.40; H110 0.59 3.07 15.78; C111 4.85 2.89 16.68; H112 5.71 2.92 16.01; H113 5.00 3.67 17.43; H114 4.89 1.94 17.22", "saddle 2": "O58 3.67 1.58 11.76; O80 2.23 3.50 12.38; Si82 3.55 2.72 12.96; O86 4.88 3.65 12.87; F102 4.11 1.39 14.11; Al105 3.57 2.16 15.67; H106 3.04 3.25 14.38; C107 2.03 1.24 16.37; H108 2.06 0.18 16.11; H109 1.96 1.31 17.46; H110 1.09 1.63 15.96; C111 5.08 2.98 16.56; H112 5.80 3.40 15.85; H113 4.78 3.79 17.23; H114 5.62 2.25 17.18", "the path's end": "O58 3.75 1.46 11.81; O80 2.45 3.71 12.24; Si82 3.58 2.71 12.82; O86 5.04 3.50 12.91; F102 7.50 2.59 14.05; Al105 6.10 3.08 14.85; H106 3.21 2.29 14.17; C107 5.20 1.56 15.67; H108 4.93 0.75 15.00; H109 5.92 1.14 16.38; H110 4.31 1.83 16.24; C111 6.04 4.90 15.53; H112 6.68 5.60 15.00; H113 5.03 5.31 15.52; H114 6.36 4.92 16.58"}, "run_times": ["search for a molecule's low forms with the learned potential OrbMol-v2, 2 runs (10 atoms): 14 to 18 s each on 8 vCPUs (AMD EPYC, Intel Xeon).", "search for the step's paths with the learned potential PET-MAD and D3(BJ) (114 atoms): 3,738 s on 16 vCPUs (AMD EPYC).", "r²SCAN+rVV10 relaxation, with the learned potential PET-MAD choosing the steps, 7 runs (104 to 114 atoms): 36 to 263 s each on 16 vCPUs (AMD EPYC, Intel Xeon).", "r²SCAN+rVV10 single point, with a search for lower electronic states, 12 runs (104 to 114 atoms): 45 to 140 s each on 16 vCPUs (AMD EPYC, AMD EPYC 9755, Intel Xeon, Intel Xeon 6975P-C).", "r²SCAN+rVV10 relaxation of a molecule in the DFT code, with the learned potential PET-MAD choosing the steps, 3 runs (10 atoms): 21 to 35 s each on 8 vCPUs (AMD EPYC).", "r²SCAN+rVV10 single point of a molecule in the DFT code, with a search for lower electronic states, 5 runs (10 atoms): 26 to 62 s each on 8 vCPUs (AMD EPYC).", "r²SCAN+rVV10 search for saddles and their ends in the DFT code, with the learned potential PET-MAD choosing the steps (114 atoms): 2,010 s on 16 vCPUs (Intel Xeon).", "rev-vdW-DF2 single point of a molecule in the DFT code, with a search for lower electronic states, 4 runs (10 atoms): 22 to 37 s each on 8 vCPUs (AMD EPYC, Intel Xeon).", "RPBE single point of a molecule in the DFT code, with a search for lower electronic states, 4 runs (10 atoms): 12 to 24 s each on 8 vCPUs (AMD EPYC).", "HSE06-D3(BJ) single point of a molecule in the DFT code, with a search for lower electronic states, 4 runs (10 atoms): 26 to 53 s each on 8 vCPUs (AMD EPYC, AMD EPYC 9755).", "ωB97M-V single point of a molecule in the DFT code, with a search for lower electronic states, 3 runs (10 atoms): 65 to 136 s each on 8 vCPUs (AMD EPYC, Intel Xeon).", "rev-vdW-DF2 single point, with a search for lower electronic states, 3 runs (104 atoms): 32 to 89 s each on 16 vCPUs (AMD EPYC, Intel Xeon).", "RPBE single point, with a search for lower electronic states, 3 runs (104 atoms): 19 to 25 s each on 16 vCPUs (AMD EPYC).", "HSE06-D3(BJ) single point, with a search for lower electronic states (104 atoms): 16 s on one H200.", "ωB97M-V single point, with a search for lower electronic states (104 atoms): 29 s on one H200.", "rev-vdW-DF2 single points on 5 structures in the DFT code, with a search for lower electronic states (114 atoms): 420 s on 16 vCPUs (AMD EPYC 9755).", "RPBE single points on 5 structures in the DFT code, with a search for lower electronic states (114 atoms): 440 s on 16 vCPUs (Intel Xeon).", "HSE06-D3(BJ) single points on 5 structures in the DFT code, with a search for lower electronic states (114 atoms): 68 s on one H100.", "ωB97M-V single points on 5 structures in the DFT code, with a search for lower electronic states (114 atoms): 132 s on one H100.", "r²SCAN+rVV10 force constants by finite differences in the DFT code, 6 runs (104 to 114 atoms): 197 to 5,982 s each on 16 vCPUs (AMD EPYC, AMD EPYC 9755, Intel Xeon, Intel Xeon 6975P-C).", "r²SCAN+rVV10 force constants by finite differences in the DFT code, 2 runs (10 atoms): 249 to 298 s each on 8 vCPUs (AMD EPYC).", "search for bound states with the learned potential PET-MAD and D3(BJ) (114 atoms): 225 s on 16 vCPUs (Intel Xeon).", "HSE06-D3(BJ) single point, with a search for lower electronic states, 2 runs (104 atoms): 127 to 262 s each on 16 vCPUs (AMD EPYC, Intel Xeon).", "ωB97M-V single point, with a search for lower electronic states, 2 runs (104 atoms): 360 to 462 s each on 16 vCPUs (AMD EPYC).", "search for low forms with the learned potential PET-MAD and D3(BJ) (104 atoms): 1,115 s on 16 vCPUs (AMD EPYC).", "r²SCAN+rVV10 relaxation of a molecule in the DFT code, with the learned potential OrbMol-v2 choosing the steps, 2 runs (10 atoms): 28 to 42 s each on 16 vCPUs (AMD EPYC).", "a run of the DFT code that needed more memory (10 atoms): 49 s on 8 vCPUs (AMD EPYC).", "ωB97M-V single point of a molecule in the DFT code, with a search for lower electronic states (10 atoms): 19 s on one H200.", "single points of a molecule or a capped cluster in HSE06-D3(BJ), ωB97M-V, r²SCAN+rVV10, in a triple-zeta basis, in the DFT code, 8 runs (10 to 25 atoms): 9 to 40 s each on 8 vCPUs (AMD EPYC).", "CCSD(T) of a molecule or a capped cluster in a triple-zeta basis, with MP2 in a quadruple-zeta one, in the DFT code, 2 runs (15 atoms): 76 to 80 s each on 16 vCPUs (Intel Xeon).", "CCSD(T) of a molecule or a capped cluster in a triple-zeta basis, with MP2 in a quadruple-zeta one, in the DFT code, 2 runs (10 atoms): 20 to 26 s each on 8 vCPUs (AMD EPYC).", "CCSD(T) of a molecule or a capped cluster in a triple-zeta basis, with MP2 in a quadruple-zeta one, in the DFT code, 4 runs (25 atoms): 86 to 152 s each on 32 vCPUs (AMD EPYC, Intel Xeon)."]}